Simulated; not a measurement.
{"reaction": "V(NiPr2)4 → V(NHiPr)(NiPr2)3 + propene", "what": "Loss of an alkene from NiPr2 in tetrakis(diisopropylamido)vanadium, in the gas", "ligands": {"NiPr2": "diisopropylamido", "NHiPr": "isopropylamido"}, "about": "Each species is calculated as one uncharged molecule in vacuum, in its lowest form found, whatever its form in a real solid, liquid or vapour. Molecules are chosen to fill series, and some have never been made.", "series": ["Loss of an alkene from NiPr2 in M(NiPr2)4, in the gas", "Loss of an alkene from X in VX4, in the gas"], "method": {"program": "The DFT code, in Gaussian basis sets, with all electrons and scalar relativity (X2C).", "structures": "Shapes, conformers and spins were searched with the learned potential OrbMol-v2. The lowest few of each spin were then relaxed in PBE0-D3(BJ), which also gave the harmonic vibrations. That used x2c-TZVPPall on C and H, and the energies' basis on other atoms.", "energies": "Single points on those structures, each with a search for lower electronic states, in x2c-TZVPPall (quadruple zeta from K on) with added diffuse functions, and with no counterpoise correction. Open shells are unrestricted, and so is a singlet where that lowers it. Each species has the spin that is lowest in ωB97M-V, which is the main method. ωB97M(2) is a double hybrid. Its second-order term can fail badly for a partly filled d shell, above all in the first row.", "thermal_terms": "An ideal gas at 1 bar, of rigid rotors with PBE0-D3(BJ)'s unscaled harmonic vibrations. The entropy of modes under about 100 cm⁻¹ is damped by Grimme's formula. Only one conformer counts, so entropies and free energies of floppy molecules are rough. All the methods share these terms, and the spin–orbit shift.", "charges_and_bond_orders": "Intrinsic charges and spin populations come from the DFT code's own form of intrinsic atomic orbitals, and bond orders are Wiberg–Mayer indices in similar orbitals.", "spin_orbit_coupling": "Only degenerate radicals' first-order lowering is counted, from their PBE0 orbitals, or for a free atom from the DFT code's built-in PBE atom."}, "check_against_measurements": "This kind of step is unchecked, as the check had no such case. On 16 measured enthalpies of reductive elimination (of H2, CH4, SiH4 or a halogen, mostly from groups 13 and 14), ωB97M-V is off by a mean of 11 kJ/mol (3.7%), and passes the marks that were set beforehand.", "check_of_the_search": "Of 139 random reactions that were searched again, with 2.5 times the effort and other random starts, 0 of 263 species and 2 of 32 saddles came out over 4 kJ/mol lower. The largest fall in a barrier was 41 kJ/mol (13%). The reaction enthalpies moved by a mean of 0.1 kJ/mol (0.04%). That leaves out 1 whose repeat hadn't ended.", "products_less_reactants": {"enthalpy_at_298_K_kJ_per_mol": {"ωB97M-V": 22.9, "PBE0-D3(BJ)": 29.6, "r²SCAN-D4": 20.1, "ωB97M(2)": 25.7}, "agreement": "The 4 values agree on its sign. They span 9 kJ/mol, or 41% of ωB97M-V's.", "its_parts_kJ_per_mol": {"ωB97M-V electronic energy": 36.3, "spin–orbit shift": 0.0, "PBE0-D3(BJ) zero-point energy": -16.9, "heating to 298 K": 3.6}, "PBE0-D3(BJ)_entropy_at_298_K_J_per_mol_K": 206, "ωB97M-V_Gibbs_energy_at_1_bar_kJ_per_mol": {"298 K": -38, "500 K": -81, "700 K": -123}, "D3(BJ)_dispersion's_part_of_PBE0's_value_kJ_per_mol": 34.7}, "barrier": {"path": "One step, in the reactant's spin, in which a hydrogen moves from the alkyl group's second carbon to the ligand's donor atom, whose bond to that group breaks. No other mechanism was searched, and one may be faster.", "search": "It's the lowest found in 48 tries with the learned potential OrbMol-v2, refined in PBE0-D3(BJ). Only the potential's own saddle, which lies close by, was followed downhill to both sides.", "check_against_measurements": "This kind of step is unchecked, as the check had no such case. A check on 9 measured activation energies (of β-hydride elimination from alkyls of B, Al and Ga, and of the decay of SiH4, Si2H6 and GeH4) missed its marks, as only 5 gave a saddle in PBE0. With ωB97M-V added for such saddles, 9 of the same cases give one, and ωB97M-V is off by a mean of 10 kJ/mol (6.3%), and most on Si2H6, whose saddle lies under its products. Its changes between like molecules are 83% off, and too few are clear for a verdict.", "from_the_separate_reactants_to_the_saddle_without_tunnelling": {"enthalpy_at_298_K_kJ_per_mol": {"ωB97M-V": 298.0, "PBE0-D3(BJ)": 285.6, "r²SCAN-D4": 279.4, "ωB97M(2)": 296.7}, "agreement": "The 4 values agree on its sign. They span 19 kJ/mol, or 6% of ωB97M-V's.", "its_parts_kJ_per_mol": {"ωB97M-V electronic energy": 313.6, "spin–orbit shift": 0.0, "PBE0-D3(BJ) zero-point energy": -15.1, "heating to 298 K": -0.6}, "PBE0-D3(BJ)_entropy_at_298_K_J_per_mol_K": -4, "ωB97M-V_Gibbs_energy_at_1_bar_kJ_per_mol": {"298 K": 299, "500 K": 300, "700 K": 302}, "D3(BJ)_dispersion's_part_of_PBE0's_value_kJ_per_mol": -3.5}, "saddle_in_PBE0-D3(BJ)": {"imaginary_wavenumber_cm⁻¹": 898, "breaking": [{"bond": "C–H", "length_Å": 1.69, "order": 0.27}, {"bond": "N–C", "length_Å": 1.536, "order": 0.9}], "forming": [{"bond": "N–H", "length_Å": 1.143, "order": 0.58}], "moving_hydrogen's_intrinsic_charge_e": 0.28, "centre's_intrinsic_charge_e": 1.28, "atoms_Å": "V 0.000 0.000 0.000; C -0.984 2.792 2.494; C -1.138 2.353 1.039; C -1.838 3.457 0.241; N 0.065 1.808 0.417; C 1.310 2.576 0.334; C 2.000 2.865 1.667; C 1.201 3.851 -0.499; H -0.407 2.072 3.077; H -0.493 3.763 2.564; H -1.975 2.897 2.944; H -1.837 1.507 1.056; H -1.845 3.252 -0.830; H -1.358 4.423 0.392; H -2.873 3.551 0.578; H 1.979 1.911 -0.209; H 1.935 2.010 2.343; H 3.052 3.092 1.479; H 1.570 3.728 2.176; H 0.682 3.672 -1.441; H 2.205 4.216 -0.727; H 0.684 4.647 0.037; C 0.689 -0.348 -3.626; C 1.215 0.504 -2.470; C 2.422 1.315 -2.933; N 1.393 -0.230 -1.217; C 2.534 -1.110 -0.995; C 3.798 -0.373 -0.545; C 2.880 -2.069 -2.131; H -0.117 -0.997 -3.289; H 0.299 0.301 -4.415; H 1.468 -0.968 -4.068; H 0.426 1.235 -2.249; H 2.129 1.949 -3.773; H 2.810 1.960 -2.145; H 3.231 0.670 -3.279; H 2.238 -1.739 -0.150; H 4.263 0.174 -1.365; H 4.529 -1.092 -0.168; H 3.581 0.334 0.255; H 3.305 -1.546 -2.988; H 3.631 -2.780 -1.779; H 2.015 -2.637 -2.473; C -3.068 -2.661 -0.766; C -1.766 -2.019 -1.242; C -0.594 -2.897 -0.832; N -1.577 -0.641 -0.797; C -2.566 0.340 -1.251; C -3.820 0.427 -0.376; C -2.951 0.211 -2.721; H -3.945 -2.205 -1.220; H -3.071 -3.719 -1.038; H -3.172 -2.589 0.318; H -1.793 -2.028 -2.342; H 0.347 -2.486 -1.189; H -0.709 -3.892 -1.267; H -0.537 -3.019 0.250; H -2.066 1.306 -1.161; H -4.330 1.376 -0.557; H -3.565 0.375 0.683; H -4.530 -0.372 -0.586; H -3.523 -0.697 -2.920; H -3.577 1.058 -3.006; H -2.071 0.210 -3.364; C 2.187 -2.355 2.337; C 1.585 -0.957 2.359; C 1.532 -0.153 3.631; N 0.146 -0.767 1.856; C -1.008 -1.561 2.400; C -0.668 -2.861 3.104; C -1.867 -0.690 3.305; H 1.925 -2.925 3.225; H 3.273 -2.242 2.342; H 1.921 -2.948 1.456; H 2.149 -0.363 1.631; H 0.231 0.110 2.585; H 1.189 -0.752 4.482; H 2.474 0.337 3.888; H -1.620 -1.816 1.536; H -0.132 -3.560 2.465; H -1.605 -3.336 3.404; H -0.079 -2.688 4.005; H -2.183 0.221 2.795; H -2.765 -1.237 3.601; H -1.317 -0.397 4.200"}}, "rates": {"method": "Transition-state theory for this one path, with no tunnelling or recrossing. It's capped where the step or its reverse would outrun the collisions of hard spheres 5 Å across. It's the forward rate alone, in the high-pressure limit, so a small molecule at a reactor's pressure can be far slower, and a surface far faster. The rates aren't checked against measurements, and an error of 10 kJ/mol changes one 8-fold at 300 °C. The methods share their entropies, whose error can be tenfold too, and isn't in the spread.", "200 °C": {"log10_of_the_rate_per_s": {"ωB97M-V": -20.1, "PBE0-D3(BJ)": -18.8, "r²SCAN-D4": -18.1, "ωB97M(2)": -20.0}, "spread_across_methods_in_powers_of_ten": 2.1, "in_ωB97M-V": {"set_by": "the saddle", "ΔH_kJ_per_mol": 298, "log10_of_the_prefactor_of_exp(−ΔH/RT)_per_s": 12.7}}, "300 °C": {"log10_of_the_rate_per_s": {"ωB97M-V": -14.3, "PBE0-D3(BJ)": -13.2, "r²SCAN-D4": -12.6, "ωB97M(2)": -14.2}, "spread_across_methods_in_powers_of_ten": 1.7, "in_ωB97M-V": {"set_by": "the saddle", "ΔH_kJ_per_mol": 297, "log10_of_the_prefactor_of_exp(−ΔH/RT)_per_s": 12.8}}, "400 °C": {"log10_of_the_rate_per_s": {"ωB97M-V": -10.2, "PBE0-D3(BJ)": -9.3, "r²SCAN-D4": -8.8, "ωB97M(2)": -10.1}, "spread_across_methods_in_powers_of_ten": 1.4, "in_ωB97M-V": {"set_by": "the saddle", "ΔH_kJ_per_mol": 297, "log10_of_the_prefactor_of_exp(−ΔH/RT)_per_s": 12.8}}}, "species": [{"species": "V(NiPr2)4", "name": "tetrakis(diisopropylamido)vanadium", "formula": "C24H56N4V", "spin": "doublet", "⟨S²⟩_in_ωB97M-V": 0.766, "starts_relaxed": {"by the learned potential": 56, "by DFT, until clearly higher": 2}, "in_PBE0-D3(BJ)": {"bonds_to_the_centre": [{"ligand": "NiPr2", "count": 2, "distances_Å": {"V–N": 1.896}, "bond_order": 0.91, "relaxed_force_constant_N_per_m": 274, "ligand's_intrinsic_charge_e": -0.34}, {"ligand": "NiPr2", "count": 2, "distances_Å": {"V–N": 1.876}, "bond_order": 0.95, "relaxed_force_constant_N_per_m": 293, "ligand's_intrinsic_charge_e": -0.3}], "angles_degrees": {"N–V–N": [104, 107, 109, 115, 116]}, "centre's_charge_e": {"intrinsic": 1.28, "Bader": 1.94}, "centre's_intrinsic_spin_population": 1.17, "dipole_moment_D": 0.33, "highest_filled_level_eV": -5.48, "orbital_gap_eV": 4.69, "zero_point_energy_kJ_per_mol": 2057.7, "entropy_at_298_K_J_per_mol_K": 927, "strongest_harmonic_infrared_bands_[cm⁻¹,km/mol]": [[969, 167], [3051, 245], [3056, 163], [3121, 175], [3127, 174]], "atoms_Å": "V 0.000 0.000 0.000; C -1.013 2.976 2.416; C -1.203 2.439 0.999; C -1.937 3.497 0.166; N -0.020 1.858 0.377; C 1.219 2.628 0.265; C 2.017 2.822 1.557; C 1.080 3.964 -0.459; H -0.461 2.273 3.039; H -0.482 3.928 2.414; H -1.988 3.149 2.878; H -1.901 1.600 1.087; H -1.972 3.233 -0.891; H -1.467 4.476 0.247; H -2.964 3.598 0.525; H 1.852 2.005 -0.366; H 2.113 1.885 2.103; H 3.023 3.171 1.309; H 1.572 3.559 2.225; H 0.499 3.860 -1.376; H 2.073 4.336 -0.724; H 0.608 4.724 0.166; C 0.689 -0.331 -3.630; C 1.214 0.530 -2.479; C 2.410 1.352 -2.960; N 1.405 -0.198 -1.227; C 2.562 -1.057 -1.012; C 3.811 -0.296 -0.559; C 2.929 -2.005 -2.151; H -0.108 -0.986 -3.283; H 0.289 0.310 -4.420; H 1.472 -0.945 -4.074; H 0.420 1.256 -2.256; H 2.102 1.975 -3.802; H 2.798 2.008 -2.182; H 3.223 0.714 -3.307; H 2.276 -1.696 -0.174; H 4.268 0.263 -1.376; H 4.558 -0.997 -0.179; H 3.574 0.411 0.238; H 3.337 -1.473 -3.011; H 3.698 -2.699 -1.804; H 2.074 -2.591 -2.487; C -3.088 -2.651 -0.809; C -1.783 -2.019 -1.296; C -0.625 -2.934 -0.936; N -1.565 -0.652 -0.830; C -2.534 0.347 -1.290; C -3.789 0.455 -0.417; C -2.926 0.235 -2.759; H -3.967 -2.161 -1.223; H -3.121 -3.699 -1.114; H -3.160 -2.614 0.280; H -1.836 -2.003 -2.395; H 0.320 -2.527 -1.290; H -0.773 -3.910 -1.403; H -0.549 -3.079 0.140; H -2.015 1.301 -1.193; H -4.273 1.421 -0.582; H -3.539 0.374 0.641; H -4.522 -0.319 -0.644; H -3.522 -0.656 -2.962; H -3.532 1.100 -3.037; H -2.049 0.216 -3.406; C 2.202 -2.264 2.337; C 1.479 -0.912 2.275; C 1.510 -0.260 3.655; N 0.178 -0.940 1.620; C -0.996 -1.485 2.303; C -0.790 -2.850 2.955; C -1.673 -0.542 3.299; H 1.869 -2.866 3.182; H 3.277 -2.103 2.453; H 2.039 -2.846 1.430; H 2.095 -0.277 1.628; H 1.010 0.708 3.651; H 1.033 -0.891 4.406; H 2.546 -0.108 3.968; H -1.724 -1.630 1.503; H -0.313 -3.558 2.278; H -1.760 -3.259 3.243; H -0.185 -2.783 3.861; H -1.859 0.432 2.850; H -2.637 -0.963 3.601; H -1.083 -0.391 4.202"}}, {"species": "V(NHiPr)(NiPr2)3", "name": "tris(diisopropylamido)(isopropylamido)vanadium", "formula": "C21H50N4V", "spin": "doublet", "⟨S²⟩_in_ωB97M-V": 0.764, "starts_relaxed": {"by the learned potential": 100, "by DFT, until clearly higher": 2}, "in_PBE0-D3(BJ)": {"bonds_to_the_centre": [{"ligand": "NHiPr", "count": 1, "distances_Å": {"V–N": 1.864}, "bond_order": 0.98, "relaxed_force_constant_N_per_m": 296, "ligand's_intrinsic_charge_e": -0.32}, {"ligand": "NiPr2", "count": 3, "distances_Å": {"V–N": 1.883}, "bond_order": 0.94, "relaxed_force_constant_N_per_m": 279, "ligand's_intrinsic_charge_e": -0.32}], "angles_degrees": {"N–V–N": [104, 106, 110, 113, 114]}, "centre's_charge_e": {"intrinsic": 1.28, "Bader": 1.95}, "centre's_intrinsic_spin_population": 1.14, "dipole_moment_D": 0.23, "highest_filled_level_eV": -5.37, "orbital_gap_eV": 4.54, "zero_point_energy_kJ_per_mol": 1831.5, "entropy_at_298_K_J_per_mol_K": 869, "strongest_harmonic_infrared_bands_[cm⁻¹,km/mol]": [[1205, 181], [1215, 167], [3046, 148], [3054, 274], [3120, 268]], "atoms_Å": "V 0.000 0.000 0.000; C -3.823 -0.191 0.101; C -2.821 -0.077 1.243; C -3.428 0.675 2.419; N -1.566 0.541 0.853; H -4.149 0.797 -0.232; H -4.707 -0.751 0.416; H -3.378 -0.705 -0.752; H -2.603 -1.094 1.581; H -3.668 1.702 2.128; H -2.734 0.714 3.260; H -4.353 0.200 2.755; H -1.617 1.545 0.986; C 1.732 -2.077 -2.010; C 0.466 -2.663 -1.405; C -0.574 -2.909 -2.498; N -0.038 -1.860 -0.294; C -0.518 -2.636 0.850; C 0.545 -3.507 1.513; C -1.754 -3.479 0.544; H 2.062 -2.674 -2.863; H 2.541 -2.055 -1.278; H 1.555 -1.057 -2.355; H 0.736 -3.648 -1.006; H -0.196 -3.638 -3.220; H -1.507 -3.291 -2.087; H -0.797 -1.992 -3.041; H -0.814 -1.899 1.603; H 0.143 -3.950 2.427; H 1.422 -2.920 1.780; H 0.865 -4.330 0.871; H -2.529 -2.884 0.060; H -1.507 -4.318 -0.110; H -2.164 -3.894 1.468; C 2.092 2.048 -2.450; C 0.676 2.250 -1.926; C 0.626 3.246 -0.776; N 0.009 0.989 -1.597; C -1.108 0.682 -2.492; C -2.223 1.723 -2.432; C -0.668 0.463 -3.937; H 2.510 2.996 -2.797; H 2.095 1.348 -3.286; H 2.755 1.656 -1.680; H 0.116 2.707 -2.748; H 1.134 4.176 -1.041; H -0.410 3.483 -0.524; H 1.099 2.830 0.112; H -1.533 -0.260 -2.132; H -3.102 1.370 -2.975; H -1.919 2.670 -2.884; H -2.512 1.910 -1.399; H -1.510 0.120 -4.543; H 0.128 -0.278 -4.004; H -0.302 1.391 -4.383; C 0.541 -0.295 3.406; C 1.341 0.722 2.606; C 0.831 2.132 2.881; N 1.405 0.431 1.171; C 2.763 0.266 0.656; C 3.639 1.503 0.843; C 3.475 -0.965 1.210; H -0.507 -0.274 3.105; H 0.927 -1.303 3.258; H 0.593 -0.062 4.472; H 2.365 0.677 2.991; H -0.199 2.238 2.538; H 1.441 2.878 2.373; H 0.851 2.346 3.952; H 2.658 0.106 -0.423; H 3.855 1.681 1.899; H 3.165 2.397 0.440; H 4.596 1.366 0.334; H 2.917 -1.869 0.972; H 4.474 -1.055 0.778; H 3.589 -0.908 2.295"}}, {"species": "propene", "name": "propene", "formula": "C3H6", "smiles": "C=CC", "spin": "singlet"}], "run_times": ["search over shapes, conformers and spins, with the learned potential OrbMol-v2, 3 runs (9 to 85 atoms): 18 to 4,133 s each on 4 vCPUs (AMD EPYC).", "PBE0-D3(BJ) relaxations and vibrations, in the DFT code, 2 runs (76 to 85 atoms): 222 to 236 s each on one H200.", "single points in four functionals, with PBE0's charges and bond orders, in the DFT code, 3 runs (76 to 85 atoms): 86 to 122 s each on one H200.", "PBE0-D3(BJ) relaxations and vibrations, in the DFT code (9 atoms): 12 s on 4 vCPUs (AMD EPYC).", "single points in four functionals, with PBE0's charges and bond orders, in the DFT code (9 atoms): 27 s on 4 vCPUs (AMD EPYC).", "search for the saddle point, with the learned potential OrbMol-v2 (85 atoms): 4,168 s on 4 vCPUs (Intel Xeon).", "PBE0-D3(BJ) saddle search and vibrations, in the DFT code (85 atoms): 156 s on one H200."]}